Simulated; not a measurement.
{"formula": "Cu2SeS3", "space_group": "Pm", "property": "orbital make-up of the electronic states", "method": {"name": "r²SCAN, with Löwdin's projections of the states", "program": "our DFT code", "known_error": "In our tests on 61 crystals, our DFT code and VASP agreed within 0.05 eV on a centre and 1 point on a share nine times in ten, but another choice of orbitals often changes a share by 10 to 60% of itself, and typically moves a centre by 0.1 eV, or by 0.3 for an early metal's d and 0.7 for a metal's p."}, "notes": ["Our DFT code projects the states on free atoms' orbitals, made orthogonal by Löwdin's method, and our own script averages over energy, so counts and shares are approximate.", "A shell's centre is the mean energy of the middle 80% of its filled states, over all its element's atoms, and its marks are the means around their 10% and 90% points. Its count includes its share of the bonds, so a formally empty shell has one too.", "Energies are from the Fermi level, and states are counted down to −12 eV, or −17 for Se 4p and S 3p. A shell may have gaps between its marks, so its centre is a mean and needn't be a level. Weight in a distant band can pull a mark far out, and the centre too.", "Densities of states are of both spins, and are converged to about 5%, except beside narrow peaks and in dips. Those at the Fermi level are averaged over about 0.1 eV, so beside a steep edge they take in its tail.", "The rest of the states lies in shells that aren't named, such as most elements' outer s, or in no orbital, as between the atoms. Most metals' empty p shells aren't projected on, so their neighbours' counts and shares take in part of that weight.", "These states are calculated without spin–orbit coupling, which would split Se 4p."], "structure": {"cell": {"a": 4.782, "b": 3.636, "c": 5.931, "beta": 90.17}, "sites": [["Cu", "1a", 0, 0, 0], ["Cu", "1b", 0.4755, 0.5, 0.4768], ["Se", "1a", 0.8107, 0, 0.6022], ["S", "1a", 0.1716, 0, 0.379], ["S", "1b", 0.3205, 0.5, 0.8894], ["S", "1b", 0.6631, 0.5, 0.0938]], "relaxed_in": "r²SCAN", "starting_structure": "a calculated one from the Open Quantum Materials Database"}, "values": {"filled_shells": {"Cu 3d": {"electrons_per_atom": 9.6, "centre_eV": -2.77, "lower_mark_eV": -4.3, "upper_mark_eV": -1.3}, "Se 4p": {"electrons_per_atom": 4.3, "centre_eV": -4.15, "lower_mark_eV": -7.7, "upper_mark_eV": -0.8}, "S 3p": {"electrons_per_atom": 4.5, "centre_eV": -4.4, "lower_mark_eV": -7.8, "upper_mark_eV": -1.0}}, "states_at_the_fermi_level_per_eV_per_atom": 0.44, "mean_states_per_eV_per_atom_in_ranges_from_the_fermi_level": {"−1.5 to 0 eV": 0.62, "−0.3 to 0 eV": 0.48, "0 to 0.3 eV": 0.41, "0 to 1.5 eV": 0.22}, "shares_at_the_fermi_level_percent": {"S 3p": 47, "Cu 3d": 29, "Se 4p": 19, "the rest": 5}, "states_at_the_fermi_level_per_eV_per_atom_of_its_element": {"Cu 3d": 0.38, "Se 4p": 0.48, "S 3p": 0.41}}, "ground_state": {"method": "r²SCAN", "program": "our DFT code", "energy_above_hull_meV_per_atom": 34, "magnetic_order": "none"}, "notes_on_the_results": {"notes": ["Within 1.5 eV of the Fermi level the density of states, per eV and atom and averaged over about 0.1 eV, is highest (0.90) at −1.35 eV. It stays above half of that from −1.63 to −0.03 eV, which reaches beyond those 1.5 eV. Unaveraged, it is under 0.002, as in a gap or a very light band, from about +1.18 to +1.63 eV."]}, "run_times": {"this_property": ["Our DFT code, r²SCAN single point with density of states (6 atoms, 480 k-points, 2,772-point k-mesh for the density of states): 29 s on 16 vCPUs (AMD EPYC)."]}}